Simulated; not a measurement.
{"formula": "LaYS3", "space_group": "Pnma", "property": "Bader charges", "method": {"name": "r²SCAN+rVV10, with Bader's analysis of the density", "program": "our DFT code", "known_error": "In our tests on over 100 crystals, our DFT code's and VASP's mean charges of an element differed by 0.01 e in the median, and by about 0.3 e at most, in perchlorates, where our DFT code's match a calculation with all the electrons."}, "notes": ["A Bader charge is not an oxidation state: in a salt it's usually smaller, and in an alloy it also counts how the atoms share the space.", "Our own script averages the atoms' charges, and gives any maximum of the density on a bond between two like atoms of a non-metal or metalloid to those atoms.", "The remaining notes are on the crystal's structure and ground state.", "The gap in r²SCAN+rVV10 is typically 20 to 30% too narrow, by our tests."], "caution": "The crystal's structure or ground state is in some doubt; see the notes after the results.", "values": {"mean_charges_e": {"La": 1.96, "Y": 2.02, "S": -1.33}, "mean_basin_volumes_Å3": {"La": 21.5, "Y": 14.0, "S": 29.9}}, "structure": {"cell": {"a": 7.423, "b": 9.981, "c": 6.764}, "sites": [["La", "4c", 0.0918, 0.25, 0.4653], ["Y", "4a", 0, 0, 0], ["S", "4c", 0.4458, 0.25, 0.6426], ["S", "8d", 0.1869, 0.5704, 0.6777]], "relaxed_in": "r²SCAN+rVV10", "starting_structure": "a guess, made by putting other elements into another crystal's structure, and relaxing or resizing it with learned potentials"}, "ground_state": {"method": "r²SCAN+rVV10", "program": "our DFT code", "energy_above_hull_meV_per_atom": 26, "magnetic_order": "none"}, "notes_on_the_results": {"notes": ["The remaining notes are on the crystal's structure and ground state.", "The crystal lies 26 meV per atom above another structure of this formula, one from the Materials Project in space group P2_1/m."]}, "run_times": {"this_property": ["Our DFT code, r²SCAN+rVV10 single point with Bader charges (20 atoms, 90 k-points): 15 s on 16 vCPUs (AMD EPYC)."]}}